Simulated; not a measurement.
{"formula": "Nd2HgO4", "space_group": "C2/m", "property": "lattice thermal conductivity", "of": {"temperature_K": 600}, "method": {"name": "the phonons' Boltzmann equation with three-phonon, four-phonon and isotope scattering, and wave-like tunnelling between branches, on forces from r²SCAN", "program": "Our DFT code, phono3py 4.13 and FourPhonon 1.3, with our own scripts for the force constants", "known_error": "In our test of r²SCAN near 300 K on 7 crystals with such strongly damped phonons, it was typically a factor of 1.4 from the measured value, and mostly too low."}, "notes": ["The crystal is taken as perfectly ordered, and any mixing of its elements on one kind of site, as in a solid solution, would usually lower the conductivity, and greatly if their masses differ widely.", "The conductivity is a mean over directions, for the perfect lattice as it is at 0 K, whether or not that survives to this temperature.", "The force constants were fitted to the forces in 100 randomly displaced supercells, with Born charges found by perturbation theory in our DFT code with r²SCAN.", "The strongest bonds set the cubic forces' share, which says little of a loosely held atom.", "The carriers' medians are weighted by the heat that each mode carries, and that of the free path needn't be the product of the other two. These medians follow whichever modes still carry the heat, so more scattering can raise them.", "Branches are counted from the lowest at each wavevector.", "The phonons' mesh has 450 wavevectors, and a listed mode's share of the heat is that of all its equivalent wavevectors together. The modes nearest Γ also stand for the longer waves that the mesh misses, so their shares, and those of the lowest frequencies, depend on the mesh.", "Tunnelling between branches is in the conductivity, and is left out of the shares of the heat and of the medians.", "The 4f levels of Nd, which scatter phonons and hold heat in a real crystal, are left out.", "An element's sites are numbered in the order in which the structure lists them.", "Wavevectors q are in the reciprocal axes of the conventional cell.", "Our tests of these vibrations against measurement had no crystal with a partly filled 4f shell in the core.", "The values leave out spin–orbit coupling.", "The remaining notes are on the crystal's structure and ground state.", "Nd is calculated as trivalent, with its 4f electrons held in the core, so their moment and levels are left out. Its PAW file is pslibrary's, regenerated with an added f projector that was set by agreement with VASP.", "The gap in r²SCAN is usually too narrow, but the 4f levels that are left out, above all Pr's and Tb's, can really lie inside a wide gap, and make the real one narrower still.", "The ground state's values with spin–orbit coupling are our DFT code's without it, plus the changes that VASP finds in r²SCAN, since our DFT code can't add it with our PAW files that hold 4f electrons in the core."], "caution": "Some of these results are doubtful; see the notes after them.", "values": {"conductivity_W_per_m_K": 2.9, "conductivity_by_axis_W_per_m_K": {"a": 3.3, "b": 2.9, "c": 3.2}, "principal_conductivities_W_per_m_K": [2.3, 2.9, 3.5], "isotopically_pure_conductivity_W_per_m_K": 2.9, "conductivity_in_100_nm_grains_W_per_m_K": 2.1, "conductivity_by_axis_within_one_100_nm_grain_W_per_m_K": {"a": 2.4, "b": 2.1, "c": 2.2}, "frequency_below_which_heat_is_carried_in_100_nm_grains_cm-1": {"50%": 52, "90%": 154}, "percent_of_heat_by_the_lowest_three_branches_in_100_nm_grains": 56, "lattice_thermal_diffusivity_mm2_per_s": 1.2, "isochoric_heat_capacity_MJ_per_m3_K": 2.36, "heat_carriers": {"median_free_path_nm": 34, "median_speed_km_per_s": 2.2, "median_lifetime_ps": 15, "percent_of_heat_capacity_that_carries_half_the_heat": 0.57}, "frequency_below_which_heat_is_carried_cm-1": {"50%": 40, "90%": 127}, "percent_of_heat_by_frequency_cm-1": {"0 to 20": 12, "20 to 40": 38, "40 to 60": 20, "60 to 80": 8, "80 to 100": 6, "100 to 120": 5, "120 to 140": 3, "140 to 160": 2, "160 to 180": 1, "180 to 200": 1, "over 200": 4}, "percent_of_heat_by_branch": {"1": 23, "2": 30, "3": 16, "4": 4, "5": 4, "6": 2, "7 to 42": 21}, "modes_that_carry_the_most_heat": [{"branch": 3, "at": "q = (0, 1/15, 0)", "equivalent_wavevectors": 2, "frequency_cm-1": 26, "speed_km_per_s": 4.1, "lifetime_ps": 56, "percent_of_heat": 3.9}, {"branch": 2, "at": "q = (0, 1/15, 0)", "equivalent_wavevectors": 2, "frequency_cm-1": 14, "speed_km_per_s": 2.5, "lifetime_ps": 140, "percent_of_heat": 3.5}, {"branch": 2, "at": "q = (0, 1/15, 1/5)", "equivalent_wavevectors": 4, "frequency_cm-1": 24, "speed_km_per_s": 2.5, "lifetime_ps": 57, "percent_of_heat": 3.4}, {"branch": 2, "at": "q = (1/3, 0, −1/5)", "equivalent_wavevectors": 2, "frequency_cm-1": 22, "speed_km_per_s": 2.6, "lifetime_ps": 73, "percent_of_heat": 3.2}, {"branch": 2, "at": "q = (1/3, 1/15, 0)", "equivalent_wavevectors": 4, "frequency_cm-1": 28, "speed_km_per_s": 2.5, "lifetime_ps": 40, "percent_of_heat": 2.5}, {"branch": 2, "at": "q = (0, 0, 1/5)", "equivalent_wavevectors": 2, "frequency_cm-1": 19, "speed_km_per_s": 2.6, "lifetime_ps": 57, "percent_of_heat": 2.3}, {"branch": 3, "at": "q = (0, 1/15, 1/5)", "equivalent_wavevectors": 4, "frequency_cm-1": 40, "speed_km_per_s": 3.9, "lifetime_ps": 16, "percent_of_heat": 2.2}, {"branch": 1, "at": "q = (0, 1/15, 0)", "equivalent_wavevectors": 2, "frequency_cm-1": 11, "speed_km_per_s": 2.0, "lifetime_ps": 130, "percent_of_heat": 2.2}], "heat_capacity_weighted_anharmonic_linewidth_percent_of_frequency": 4.9, "cubic_forces_at_classical_thermal_displacements_percent_of_harmonic": 23, "four_phonon_percent_of_heat_carrying_phonons_scattering": 9, "tunnelling_percent_of_conductivity": 13}, "structure": {"cell": {"a": 13.905, "b": 3.819, "c": 10.279, "beta": 121.03}, "sites": [["Nd", "4i", 0.1198, 0, 0.4588], ["Nd", "4i", 0.3406, 0, 0.2007], ["Hg", "4i", 0.3852, 0, 0.8388], ["O", "4i", 0.0805, 0, 0.6541], ["O", "4i", 0.2706, 0, 0.3883], ["O", "4i", 0.2974, 0, 0.9417], ["O", "4i", 0.4632, 0, 0.7231]], "relaxed_in": "r²SCAN", "starting_structure": "a calculated one from the Materials Project"}, "ground_state": {"method": "r²SCAN", "program": "our DFT code", "energy_above_hull_meV_per_atom": 0, "magnetic_order_without_4f_moments": "none"}, "notes_on_the_results": {"notes": ["The direction of the lowest principal value lies 28° from the normal to a and b.", "The conductivity would be 9% higher without four-phonon scattering, and unchanged in the relaxation-time approximation.", "Our own correction for the longest sound waves, which phono3py's mesh samples poorly, gives 15% of the conductivity.", "The grains' walls are taken to scatter every phonon. The conductivity in grains includes 0.37 W/(m K) of tunnelling, which was calculated again with the walls' scattering added to the modes' widths. The values by axis within one grain include tunnelling.", "Tunnelling isn't calculated again for the mean values without four-phonon scattering and with one isotope of each element, but is held at 0.37 W/(m K).", "By the fitted force constants, the lowest optical mode at Γ is 55 cm⁻¹, moving the atoms mostly along b, with 90% of its kinetic energy on Hg; and the lowest mode of the waves that double the cell, at q = (0, 0, 1/2), is 31 cm⁻¹, moving the atoms mostly along b, with 54% of its kinetic energy on Nd (33% on Nd1 and 21% on Nd2), 35% on Hg and 11% on O. Under 40 cm⁻¹ the fit can be off by tens of cm⁻¹, and can hide a weak instability. A mode can be low because its atoms are heavy, so these shares needn't show which atom is held most loosely.", "At 600 K its phonons are strongly damped. Heat then also shifts their frequencies, which is left out, and can change the value by a third or more.", "A separate calculation of its harmonic spectrum, by frozen waves, found no imaginary mode at its own wavevectors."]}, "run_times": {"this_property": ["Drawing of randomly displaced supercells: 1 s on 4 vCPUs (AMD EPYC).", "Our DFT code, r²SCAN single point, 56 runs: from 7 s (70 atoms, 4 k-points) to 24 s (70 atoms, 6 k-points) on 16 vCPUs (AMD EPYC), summing to 13 min.", "Our DFT code, r²SCAN single point, 48 runs: from 21 s (70 atoms, 2 k-points) to 33 s (42 atoms, 8 k-points) on 4 vCPUs (AMD EPYC), summing to 22 min.", "Our DFT code, r²SCAN DFPT permittivity and Born charges with their ground state (14 atoms, 81 k-points, 160-point k-mesh for the field's response in a reduced basis): 2.8 min on 16 vCPUs (AMD EPYC).", "phono3py and FourPhonon, phonon Boltzmann transport with three-phonon scattering and randomly sampled four-phonon processes, after a fit of force constants to given forces (14 atoms, 450 three-phonon q-points): 4.8 min on 16 vCPUs (AMD EPYC).", "Together these used 7.0 vCPU-hours."]}}